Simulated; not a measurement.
{"formula": "TiNb5", "space_group": "C2/m", "property": "relaxed structure and formation energy", "method": {"name": "r²SCAN", "program": "dft", "known_error": "On alloys and other crystals with few anions or none in our tests, it missed measured formation enthalpies by 0.05 eV per atom and volumes by 1.5% on average. Its competing phases and elements may have used one too. Put on one zero, their energies agreed within 0.13 meV per atom in nine of ten, but about one magnetic run in fifty ended in another state."}, "notes": ["A learned potential took the relaxation's first steps, and DFT finished it. No distortion of lower symmetry was looked for, except any that an order of spins or orbitals brings, so the crystal may be unstable against one.", "The hull is built from a list of measured and predicted phases of these elements, in the same method. Most of those were relaxed by a learned potential and then loosely by DFT, which in a few left the potential's cell as it was.", "In our tests the cohesive energies of 22 transition metals missed by 0.4 eV per atom on average, and a compound carries its elements' errors in proportion.", "The states at the Fermi level are averaged over about 0.1 eV.", "A label such as Nb1 counts that element's sites, in the structure's order.", "The formation energy is relative to ω-Ti (lower in r²SCAN than its usual form) and bcc Nb."], "values": {"formation_energy_eV_per_atom": 0.015, "energy_above_hull_meV_per_atom": 15, "cohesive_energy_eV_per_atom": 6.13, "band_gap_eV": 0.0, "states_at_fermi_level_per_eV_per_atom": 1.56, "unenhanced_sommerfeld_coefficient_mJ_per_K2_per_mol_of_atoms": 3.68, "density_g_per_cm3": 7.94, "volume_Å3_per_atom": 17.86, "magnetic_order": "none", "dimensions_of_bonding": 3, "is_polar": false, "nearest_neighbours_Å": {"Nb–Nb": 2.77, "Ti–Nb": 2.88}, "neighbours": {"Ti": "14 Nb at 2.88 to 3.25 Å", "Nb1": "12 Nb (6 at 2.81 to 2.85 and 6 at 3.28 to 3.29 Å) and 2 Ti at 2.90 Å", "Nb2": "11 Nb (6 at 2.77 to 2.91 and 5 at 3.29 to 3.41 Å) and 3 Ti (2 at 2.88 and 1 at 3.23 Å)", "Nb3": "11 Nb (7 at 2.81 to 2.91 and 4 at 3.28 to 3.36 Å) and 3 Ti (1 at 2.89 and 2 at 3.25 Å)"}, "lowest_mixture_of_other_formulas": [{"formula": "Nb", "share_of_atoms": 0.833}, {"formula": "Ti", "share_of_atoms": 0.167}], "energy_above_that_mixture_meV_per_atom": 15}, "structure": {"cell": {"a": 9.868, "b": 4.631, "c": 5.791, "beta": 125.93}, "sites": [["Ti", "2a", 0, 0, 0], ["Nb", "2c", 0, 0, 0.5], ["Nb", "4i", 0.3282, 0, 0.003], ["Nb", "4i", 0.3374, 0, 0.5151]], "relaxed_in": "r²SCAN", "before_relaxation": {"source": "a calculated one from the Alexandria database", "space_group": "C2/m", "cell": {"a": 9.92, "b": 4.633, "c": 5.803, "beta": 125.73}, "sites": [["Ti", "2a", 0, 0, 0], ["Nb", "2c", 0, 0, 0.5], ["Nb", "4i", 0.329, 0, 0.0025], ["Nb", "4i", 0.337, 0, 0.5128]]}}, "notes_on_the_results": {"notes": ["Another structure of this formula, one from Alexandria in space group Cmmm, lies 6 meV per atom above the crystal.", "No lower state came from starting with parallel or opposed spins."]}, "run_times": {"relaxation_and_ground_state": ["The learned potential PET-MAD, first guess at the structure, which DFT may not use (6 atoms): 14 s on 4 vCPUs (AMD EPYC).", "r²SCAN single point, 15 runs (6 atoms): from 10 s (320 k-points, light settings) to 24 s (320 k-points, spin-polarised, light settings) on 4 vCPUs (AMD EPYC), summing to 4.4 min.", "r²SCAN single point, 5 runs (12 atoms, spin-polarised, light settings): from 9 s (160 k-points) to 17 s (180 k-points) on 16 vCPUs (AMD EPYC), summing to 62 s.", "r²SCAN relaxation, 2 runs (6 atoms): 9 s (384 k-points, 7 steps) and 17 s (864 k-points, 5 steps) on 16 vCPUs (AMD EPYC).", "r²SCAN single point with band energies (6 atoms, 480 k-points, bands at 549 k-points): 11 s on 16 vCPUs (AMD EPYC).", "Together these used 45 vCPU-minutes."]}}